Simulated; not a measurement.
{"material": "amorphous SiO₂/largely crystalline HfO₂ with an oxide layer of Ho, at 3.6×10¹⁴ cations/cm²", "family": "thinner and thicker dipole layers between amorphous silica and largely crystalline hafnia", "design": {"dopant": "Ho", "codopant": null, "share": 50, "cations": 4}, "added_cations_1e14_per_cm2": {"Ho": 3.63}, "method": "Learned potentials made this structure. NEP89 quenched the two films, and PET-MAD relaxed them, and then, with every mass set to 25 u, melted the middle of the stack at 5000 K, held it at 3200 K for 4.5 ps, cooled it to 1400 K in 9 ps and then to 100 K, and relaxed it. r²SCAN in our DFT code at 500 eV (PAW, Γ point, dipole correction) then relaxed it for up to 12 steps, towards 0.12 eV/Å. Atoms tagged 0 stayed where the potentials put them, and those tagged 2 moved as one body. The undoped stacks' and crystalline oxides' values were calculated beforehand in our DFT code, with the same PAW files. A threshold shift is the vacuum step of a blank, which is the same stack with a layer of HfO₂, less this stack's. The learned potential is poor for open 4f shells, so it melted Y in place of Ho, and only the DFT relaxation tells the two apart. There Ho is trivalent, with its 4f electrons held in the core, so their levels are left out of the gap. The blank's layer has as many cations as this one. What HSE06 adds to the blank is taken from a blank with eight. No cell was tested for whether bonds still join the silica to the hafnia.", "check_against_measurements": "At this dose the method failed its check. With La, Al and Y, mean shifts from the blank were 0.165 V off, where predicting no shift gives 0.166, though the three came out in the measured order. From the stack with no layer, which wasn't the check's zero, they were 0.05 V off. The measured values were interpolated or scaled from other doses, and the other elements and quantities are unchecked at this one. No measured shift was compared for Ho.", "limits": "There is no silicon channel, gate metal or fixed charge, and the layer was put at the interface by hand. The potentials have no explicit long-range electrostatics. PET-MAD's energies favour large dipoles more than r²SCAN's do, so it probably exaggerates differences between layers. The slab's free faces can set its gap. The melt's height is fixed by an assumed volume for each oxide, which the added thickness mostly repeats.", "note": "This is one small glass. Its step scatters from glass to glass by 0.6 to 1.2 V, depending on the layer, so only the mean of many is a prediction. A state's shares are as our DFT code divides it among the atoms, and another division would give other shares.", "caution": "Some of these results are doubtful; see the notes after them.", "zero_of_the_shifts": "The blank only adds HfO₂ to HfO₂, which should shift nothing, yet its vacuum step lies 0.21 ± 0.05 V from that of the stack with no layer, for an unknown cause. So the zero of these shifts is unsure by about that much, and those from the blank were mostly more negative than the measured ones. This layer's mean shift is negative from the blank and positive from the stack with no layer, so the calculation doesn't show which way it moves a threshold.", "threshold_shift_of_all_cells_V": {"mean": -0.063, "standard_error": 0.062, "cells": 128, "mean_from_the_stack_with_no_layer": 0.15}, "r2SCAN": {"vacuum_step_hafnia_less_silica_eV": -1.527, "slab_gap_eV": 3.992, "highest_filled_state_shares": {"O": 0.95, "Si": 0.02, "Hf": 0.02, "Ho": 0.01}, "lowest_empty_state_shares": {"O": 0.41, "Si": 0.0, "Hf": 0.58, "Ho": 0.0}, "threshold_shift_V": 0.146, "largest_force_left_eV_per_angstrom": 0.309, "dopants": {"Ho": {"effective_coordination_number": 5.11, "oxygen_bond_angstrom": 2.228, "share_of_its_oxygens_on_Si": 0.59, "share_of_its_oxygens_on_Hf": 0.68}}, "Si_O_Si_bridges": 41, "oxygens_on_one_Si": 14, "O_O_bonds": 0}, "structure_from_the_learned_potentials": {"cell_angstrom": [10.5, 10.5, 28.0], "elements": "O O Si O O O O O O O Si O O O Si Si O O Si Si O O Si Si O O Si O Si Si O Si Si Si Si Si O Si Si O Si O Si O O O O O Si O O O O O O Si O O O O O O O Si O O Si O O O O O Hf O O Hf O O O O O Hf Hf Hf O Hf O O O O Hf O O O Hf O O Hf Hf O O O O O O O Hf O O O Hf Hf Hf O O O O O O O O Hf O O O Hf Hf Hf O Hf O Hf O O Hf O O O O Hf Hf Hf O O Ho Ho Ho O O O O O Ho O", "tags": "0101110100101101000010010111110001110000000001010000111101111101111110002112122122111122222122111122112112122111211221212211211212222112112212211111111111", "positions_angstrom": [[8.918, 8.432, 8.36], [1.92, 10.065, 15.313], [9.775, 1.052, 7.127], [8.236, 10.333, 10.018], [2.201, 8.348, 11.873], [7.66, 9.876, 12.778], [4.837, 8.443, 7.958], [8.693, 7.6, 13.557], [6.283, 1.078, 8.574], [0.777, 1.049, 6.539], [7.865, 8.31, 12.401], [5.702, 6.305, 5.53], [0.333, 8.792, 9.907], [5.102, 6.616, 9.983], [7.134, 6.383, 6.402], [2.612, 8.649, 15.5], [3.78, 4.45, 5.275], [2.109, 9.531, 5.414], [1.842, 8.138, 6.256], [5.511, 2.351, 7.928], [2.063, 7.491, 14.488], [2.535, 3.349, 7.229], [4.111, 5.93, 5.926], [8.26, 4.052, 10.482], [6.579, 3.515, 7.706], [1.112, 0.26, 11.019], [0.639, 1.291, 9.863], [6.044, 0.649, 11.194], [1.702, 9.275, 10.683], [9.196, 8.986, 9.83], [4.159, 5.885, 7.55], [8.142, 3.76, 7.428], [2.794, 3.078, 8.798], [3.909, 3.259, 15.493], [0.693, 3.993, 10.89], [1.556, 3.744, 13.769], [8.94, 2.442, 6.827], [2.239, 0.499, 6.112], [9.228, 8.556, 6.77], [8.087, 7.658, 6.0], [5.133, 6.892, 8.393], [8.111, 5.044, 6.403], [3.501, 2.99, 5.964], [4.367, 2.756, 8.997], [4.866, 2.257, 6.454], [9.683, 4.684, 11.107], [2.849, 6.98, 5.607], [7.067, 5.054, 11.056], [3.508, 9.333, 8.288], [3.264, 0.193, 7.394], [6.653, 6.576, 7.944], [2.259, 8.384, 7.825], [8.646, 8.038, 11.004], [1.489, 4.315, 12.261], [0.117, 2.502, 10.758], [6.503, 0.559, 12.771], [0.204, 7.961, 6.312], [1.892, 4.161, 9.725], [7.725, 2.488, 10.542], [4.739, 5.793, 12.428], [6.39, 7.586, 12.094], [5.32, 10.408, 13.685], [8.663, 4.085, 8.939], [7.122, 1.025, 10.041], [3.117, 9.54, 9.833], [0.478, 2.586, 14.141], [5.879, 6.157, 11.363], [1.993, 1.705, 9.112], [3.08, 3.316, 14.098], [9.102, 10.183, 6.518], [2.8, 1.732, 5.182], [9.939, 0.973, 8.746], [10.32, 7.885, 22.392], [5.177, 10.099, 19.25], [8.458, 2.393, 18.719], [6.819, 2.638, 22.394], [10.128, 10.119, 17.106], [1.572, 3.931, 22.766], [3.32, 1.162, 21.004], [4.92, 7.729, 18.412], [10.318, 9.137, 20.808], [3.32, 2.636, 22.392], [5.155, 0.016, 15.701], [10.248, 8.88, 18.697], [10.23, 7.197, 16.697], [8.52, 6.095, 17.385], [8.57, 1.492, 22.818], [3.32, 6.413, 21.006], [6.821, 6.412, 21.006], [8.568, 9.181, 22.766], [8.57, 5.3, 21.293], [8.458, 10.239, 19.093], [10.321, 6.415, 21.002], [1.569, 1.49, 22.816], [9.945, 3.508, 15.587], [2.87, 2.898, 16.682], [4.239, 8.659, 15.143], [10.424, 3.429, 18.815], [3.32, 7.886, 22.393], [5.069, 1.49, 22.818], [1.48, 4.926, 19.199], [1.6, 10.157, 19.035], [10.319, 1.164, 21.006], [5.048, 2.066, 15.462], [6.896, 4.646, 17.15], [5.07, 6.74, 22.818], [5.235, 5.972, 17.311], [6.819, 9.136, 20.81], [10.319, 3.887, 20.812], [1.226, 7.552, 19.066], [6.75, 8.858, 18.571], [8.628, 0.914, 17.311], [6.821, 7.885, 22.393], [1.677, 2.424, 18.931], [8.687, 5.062, 15.216], [5.066, 3.931, 22.767], [8.566, 3.932, 22.768], [10.383, 4.738, 17.26], [6.82, 1.163, 21.006], [3.77, 10.463, 17.156], [8.572, 6.74, 22.818], [5.07, 0.05, 21.293], [8.564, 7.711, 18.735], [2.523, 8.048, 17.024], [3.319, 3.886, 20.808], [3.279, 3.626, 18.661], [6.745, 3.518, 18.818], [1.568, 0.051, 21.291], [5.227, 5.097, 19.134], [5.069, 5.301, 21.294], [5.069, 9.18, 22.766], [8.568, 0.051, 21.293], [6.819, 3.885, 20.81], [6.837, 10.232, 16.878], [3.446, 9.133, 18.689], [1.568, 9.181, 22.764], [10.382, 2.183, 17.089], [8.569, 5.005, 19.141], [3.32, 9.135, 20.809], [10.32, 2.636, 22.394], [1.436, 6.291, 17.627], [1.569, 5.301, 21.294], [1.568, 6.74, 22.818], [5.031, 2.604, 18.571], [6.787, 3.552, 14.781], [1.665, 0.862, 17.055], [10.368, 6.814, 14.487], [8.223, 2.316, 15.817], [6.862, 7.234, 16.985], [6.94, 1.996, 13.341], [4.853, 4.603, 15.587], [3.257, 5.409, 17.471], [3.871, 7.724, 13.022], [0.97, 4.9, 14.787]]}, "structure_after_r2SCAN": {"cell_angstrom": [10.5, 10.5, 28.0], "elements": "O O Si O O O O O O O Si O O O Si Si O O Si Si O O Si Si O O Si O Si Si O Si Si Si Si Si O Si Si O Si O Si O O O O O Si O O O O O O Si O O O O O O O Si O O Si O O O O O Hf O O Hf O O O O O Hf Hf Hf O Hf O O O O Hf O O O Hf O O Hf Hf O O O O O O O Hf O O O Hf Hf Hf O O O O O O O O Hf O O O Hf Hf Hf O Hf O Hf O O Hf O O O O Hf Hf Hf O O Ho Ho Ho O O O O O Ho O", "tags": "0101110100101101000010010111110001110000000001010000111101111101111110002112122122111122222122111122112112122111211221212211211212222112112212211111111111", "positions_angstrom": [[8.918, 8.432, 8.36], [1.633, 9.272, 15.219], [9.775, 1.052, 7.127], [8.282, 10.271, 10.051], [2.236, 8.381, 11.895], [7.606, 9.557, 12.826], [4.837, 8.443, 7.958], [8.58, 7.176, 13.524], [6.283, 1.078, 8.574], [0.777, 1.049, 6.539], [7.875, 8.018, 12.378], [5.702, 6.305, 5.53], [0.361, 8.793, 9.911], [5.049, 6.542, 9.956], [7.134, 6.383, 6.402], [2.23, 7.79, 15.291], [3.78, 4.45, 5.275], [2.109, 9.531, 5.414], [1.842, 8.138, 6.256], [5.511, 2.351, 7.928], [1.581, 6.771, 14.239], [2.535, 3.349, 7.229], [4.111, 5.93, 5.926], [8.233, 3.934, 10.469], [6.579, 3.515, 7.706], [1.14, 0.269, 11.021], [0.643, 1.261, 9.845], [5.998, 0.282, 11.084], [1.724, 9.281, 10.704], [9.225, 8.922, 9.85], [4.159, 5.885, 7.55], [8.142, 3.76, 7.428], [2.794, 3.078, 8.798], [3.53, 2.354, 15.397], [0.647, 3.916, 10.936], [1.266, 3.18, 13.767], [8.94, 2.442, 6.827], [2.239, 0.499, 6.112], [9.228, 8.556, 6.77], [8.087, 7.658, 6.0], [5.133, 6.892, 8.393], [8.111, 5.044, 6.403], [3.501, 2.99, 5.964], [4.367, 2.756, 8.997], [4.866, 2.257, 6.454], [9.623, 4.598, 11.157], [2.849, 6.98, 5.607], [7.004, 4.891, 10.987], [3.508, 9.333, 8.288], [3.264, 0.193, 7.394], [6.653, 6.576, 7.944], [2.259, 8.384, 7.825], [8.718, 7.915, 11.0], [1.3, 4.094, 12.422], [0.052, 2.452, 10.718], [6.291, 0.033, 12.683], [0.204, 7.961, 6.312], [1.885, 4.123, 9.811], [7.672, 2.375, 10.556], [4.672, 5.651, 12.352], [6.384, 7.396, 11.98], [5.114, 9.647, 13.466], [8.663, 4.085, 8.939], [7.1, 0.899, 10.045], [3.131, 9.535, 9.833], [0.055, 2.091, 13.832], [5.824, 5.97, 11.299], [1.989, 1.705, 9.096], [2.708, 2.494, 14.009], [9.102, 10.183, 6.518], [2.8, 1.732, 5.182], [9.939, 0.973, 8.746], [9.956, 6.805, 22.28], [4.813, 9.063, 19.142], [8.127, 1.382, 18.6], [6.456, 1.557, 22.282], [9.808, 9.163, 17.009], [1.209, 2.85, 22.654], [2.956, 0.082, 20.892], [4.542, 6.714, 18.349], [9.954, 8.056, 20.696], [2.956, 1.556, 22.28], [4.794, -0.822, 15.632], [9.923, 7.849, 18.549], [9.87, 6.276, 16.608], [8.166, 5.149, 17.326], [8.206, 0.411, 22.706], [2.956, 5.333, 20.894], [6.457, 5.332, 20.894], [8.204, 8.1, 22.654], [8.206, 4.22, 21.181], [8.091, 9.23, 18.957], [9.957, 5.334, 20.89], [1.205, 0.409, 22.704], [9.573, 2.616, 15.468], [2.504, 1.934, 16.583], [3.882, 7.908, 14.962], [10.08, 2.414, 18.694], [2.956, 6.806, 22.281], [4.705, 0.41, 22.706], [1.101, 3.908, 19.058], [1.241, 9.137, 18.926], [9.955, 0.083, 20.893], [4.662, 1.172, 15.347], [6.547, 3.71, 17.06], [4.706, 5.66, 22.706], [4.865, 5.003, 17.259], [6.455, 8.055, 20.697], [9.955, 2.807, 20.7], [0.937, 6.548, 18.872], [6.393, 7.885, 18.467], [8.288, -0.065, 17.175], [6.457, 6.805, 22.281], [1.321, 1.408, 18.831], [8.328, 4.177, 15.104], [4.702, 2.85, 22.654], [8.202, 2.852, 22.656], [9.932, 3.784, 17.195], [6.456, 0.083, 20.894], [3.45, 9.512, 17.09], [8.208, 5.659, 22.706], [4.706, -1.031, 21.181], [8.221, 6.708, 18.67], [2.214, 7.075, 16.788], [2.956, 2.806, 20.696], [2.935, 2.617, 18.557], [6.414, 2.517, 18.702], [1.204, -1.03, 21.179], [4.872, 4.063, 19.044], [4.706, 4.22, 21.182], [4.705, 8.1, 22.654], [8.204, -1.029, 21.181], [6.455, 2.805, 20.698], [6.463, 9.311, 16.767], [3.068, 8.097, 18.554], [1.204, 8.1, 22.652], [10.062, 1.228, 16.91], [8.166, 3.988, 19.055], [2.956, 8.054, 20.697], [9.956, 1.556, 22.282], [1.086, 5.257, 17.43], [1.205, 4.22, 21.182], [1.204, 5.66, 22.706], [4.697, 1.61, 18.417], [6.451, 2.834, 14.844], [1.32, -0.103, 17.01], [10.094, 6.016, 14.381], [7.85, 1.434, 15.762], [6.491, 6.293, 16.922], [6.53, 1.48, 13.292], [4.469, 3.695, 15.542], [2.914, 4.424, 17.424], [4.033, 7.719, 12.772], [0.768, 4.128, 15.022]]}, "notes_on_the_results": {"known_limit": "Where our DFT code holds a lanthanide's 4f shell in the core, it uses pslibrary's PAW files with an added f projector. That projector was set by agreement with VASP, so a repeat in VASP isn't wholly independent. "}, "run_times": ["melt and quench of 2 cells with the learned potential PET-MAD, 64 runs (154 atoms): 1,901 to 5,498 s each on 4 vCPUs (AMD EPYC, Intel Xeon).", "r²SCAN relaxation in our DFT code, 128 runs (154 atoms): 103 to 530 s each on 16 vCPUs (AMD EPYC, Intel Xeon).", "HSE06 single point in our DFT code, 4 runs (154 atoms): 610 to 1,066 s each on 16 vCPUs (AMD EPYC, Intel Xeon)."]}